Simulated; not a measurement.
{"formula": "Hg3CdS4", "space_group": "I-42m", "property": "point defect", "of": {"defect": "Li on Hg's site", "site": ["Hg", "4d", 0, 0.5, 0.25]}, "method": {"name": "HSE06 supercell at one k-point, with the atoms held where r²SCAN+rVV10 left them after a search in PBEsol, and corrected for its size", "program": "VASP 6.6.1, with our DFT code for the band gap and the permittivities, and pydefect 0.10.1 for the correction", "known_error": "Only two deep acceptors' levels were checked, which were 0.06 and 0.13 eV deeper than measured."}, "notes": ["The remaining notes are on the crystal's structure and ground state.", "The ground state's two gaps alone don't show whether spin–orbit coupling has inverted the bands."], "caution": "Some of these results are doubtful; see the notes after them.", "values": {"host_band_gap_eV": 0.82, "stable_charges": [1, -1], "transition_levels": [{"charges": "+1/-1", "above_valence_band_eV": 0.33, "below_conduction_band_eV": 0.49}]}, "structure": {"cell": {"a": 5.883, "c": 11.767}, "sites": [["Hg", "2a", 0, 0, 0], ["Hg", "4d", 0, 0.5, 0.25], ["Cd", "2b", 0, 0, 0.5], ["S", "8i", 0.2484, 0.2484, 0.3758]], "relaxed_in": "r²SCAN+rVV10", "starting_structure": "a calculated one from the Alexandria database"}, "ground_state": {"method": "r²SCAN+rVV10", "program": "our DFT code", "energy_above_hull_meV_per_atom": 35, "magnetic_order": "none"}, "notes_on_the_results": {"notes": ["Charges from +1 to −1 were calculated, in a supercell of 48 atoms whose images lie 11.0 Å apart. There, at one mean-value k-point, away from Γ, VASP relaxed nine defect structures with PBEsol, and then, with r²SCAN+rVV10, the best at each charge that the defect held. A relaxation stops, often at its first step in the second functional, once it is predicted to gain under 4 meV more in the first or 8 meV in the second, and that gain is counted. One that runs out of steps may have up to 50 meV left. The size correction (after Kumagai and Oba) uses a static permittivity of 18.3 to 18.4 by axis, from our DFT code's perturbation theory with r²SCAN. That functional gives this crystal a direct gap of only 0.24 eV, so the permittivity is a rough one, from a coarse k-mesh that avoids the points of high symmetry. Of two sites it is on the one that is lowest at a charge of −1, by 0.01 eV in PBEsol. Its other charges were started only there, and on another site its levels may differ.", "VASP then ran HSE06 on two of the defect's structures and on the perfect cell, with the atoms held. Those are the states that were stable in r²SCAN or might become so, and the hybrid hasn't tested any other charge. The valence-band top is the perfect cell's highest level, moved by r²SCAN's step from its k-point to the true top, and the gap of 0.8 eV is HSE06's by our DFT code. These values leave out spin–orbit coupling, which narrows the ground state's gap by 0.05 eV.", "As the Fermi level rises through the gap, the defect's charge goes from +1 to −1. (+1/−1) lies 0.33 eV above the valence-band top and 0.49 eV below the conduction-band bottom. It takes more than one electron at once (negative U), and there the charge 0 lies 0.31 eV higher by a hydrogen-like estimate.", "Counting from the valence-band top, the study from r²SCAN+rVV10's energies, in the same gap, has (+1/−1) at 0.19 eV.", "At a charge of −1, it has 4 S at 2.44 Å, where Hg had 4 S at 2.55 Å. At a charge of +1, it has 4 S at 2.32 to 2.42 Å, where Hg had 4 S at 2.55 Å, and lies 0.4 Å off the site, and 2 S atoms have moved 1.0 to 1.1 Å off their sites.", "Places off the site weren't searched at a charge of −1, and so small an ion may lie lower at one. This Li has no valence electron left to give once the defect's charge is −1, so at +1 the further holes are on the host's atoms, some of which may have formed a new bond. Only the nearest neighbours are listed, so longer bonds may be left out.", "The remaining notes are on the crystal's structure and ground state.", "In r²SCAN+rVV10, a gap as narrow as this crystal's is often half the real one, or less."]}, "run_times": {"this_property": ["Our DFT code, r²SCAN single point, 2 runs (8 atoms): 7 s (200 k-points) and 10 s (75 k-points) on 4 vCPUs.", "Our DFT code, r²SCAN single point with band energies, 3 runs (8 atoms): from 7 s (147 k-points, bands at 3 k-points) to 22 s (147 k-points, bands at 70 k-points) on 4 vCPUs, summing to 37 s.", "Our DFT code, HSE06 single point (8 atoms, 75 k-points): 35 s on 16 vCPUs (AMD EPYC).", "Our DFT code, HSE06 single point with band energies (8 atoms, 75 k-points, bands at 3 k-points): 58 s on 16 vCPUs (AMD EPYC).", "Our DFT code, r²SCAN DFPT permittivity and Born charges with their ground state (8 atoms, 75 k-points): 9.1 min on 4 vCPUs (AMD EPYC).", "Our DFT code, r²SCAN DFPT Γ-point phonons with their ground state (8 atoms, 75 k-points): 7.1 min on 16 vCPUs (AMD EPYC).", "pydefect, finite-size charge corrections, 10 runs: 2 to 3 s each on 4 vCPUs, summing to 22 s.", "Its runs, timed or not, include those on the perfect crystal, and the semilocal search for the defect's structures."]}}